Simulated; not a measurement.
{"formula": "CsYMnCl6", "space_group": "P312", "property": "refractive index and optical absorption", "method": {"name": "r²SCAN+U+rVV10 by independent particles, moved to HSE06's gap, without excitons, local fields, phonons or spin–orbit coupling", "program": "dft", "known_error": "We have no test on magnets, and in our tests on 54 other crystals with direct gaps over 1.2 eV, it missed the refractive index measured below the gap by 3% on average."}, "notes": ["In a magnet one shift for all transitions is crude, and those within an ion's own shell, which colour many such crystals, are missing.", "The onsets share the error of HSE06's gap. We have no test on such salts of divalent manganese, and in our tests on ten ionic halides without moments, to which it gave 4 to 6 eV, HSE06 was 1.1 to 2.6 eV narrower than the measured band gap.", "Coordinates of k are in the reciprocal axes of the conventional cell.", "The remaining notes are on the crystal's structure and ground state.", "In our tests on five chlorides and bromides, the gap in r²SCAN with a U was up to 1.5 eV too narrow.", "r²SCAN+U+rVV10 can choose the wrong magnetic order, or give one to a crystal that really has none."], "caution": "The crystal's structure or ground state is in some doubt; see the notes after the results.", "values": {"refractive_index_at_long_wavelengths": 1.64, "electronic_permittivity": 2.7, "refractive_index_at_589_nm": 1.66, "refractive_index_at_589_nm_by_polarisation": {"across c": 1.67, "along c": 1.66}, "birefringence_at_long_wavelengths": 0.006, "birefringence_at_589_nm": 0.007, "abbe_number": 42, "onset_of_direct_absorption_at_1_per_μm_eV": 5.61, "onset_above_band_gap_eV": 0.18, "onset_of_direct_absorption_at_10_per_μm_eV": 6.65, "direct_absorption_at_589_nm_per_μm": 0, "efficiency_of_an_ideal_solar_cell_0.5_μm_thick_by_direct_absorption_percent": 0.0}, "structure": {"cell": {"a": 6.733, "c": 7.634}, "sites": [["Cs", "1a", 0, 0, 0], ["Y", "1d", "1/3", "2/3", 0.5], ["Mn", "1f", "2/3", "1/3", 0.5], ["Cl", "6l", 0.3792, 0.0103, 0.3045]], "relaxed_in": "r²SCAN+U+rVV10 (U = 1.7 eV on Mn)", "starting_structure": "a calculated one from the Alexandria database"}, "ground_state": {"method": "r²SCAN+U+rVV10", "program": "dft", "energy_above_hull_meV_per_atom": 42, "magnetic_order": "ferromagnetic", "kind_of_order_is_decided_in_this_method": false}, "notes_on_the_results": {"notes": ["Every transition is moved up by 0.88 eV, which makes the least direct gap 5.50 eV, as in HSE06. The band gap in HSE06 is 5.43 eV, and without a phonon or the flip of a spin nothing is absorbed between the two.", "The transition across r²SCAN+U+rVV10's least direct gap, at a point near k = (0, 0, 0.03), is weak: its Kane energy 2|p|²/m is 0.32 eV, as a mean over polarisations (0.48 across c and 0.00 along c). That is summed over the 2 transitions within about 0.03 eV of the lowest. The first transition at that point whose mean Kane energy is 1 eV or more lies 1.08 eV higher.", "Some polarisation reaches 1 per μm at 5.58 eV, and at 5.92 eV all of them do, a spread of 0.34 eV. By axis, it is first reached at 5.58 eV across c and 5.92 eV along c. In between, the strongest absorption falls back to 1.3 per μm, at 5.91 eV.", "Up to 13 eV, the mean ε₂, smoothed by 0.1 eV, has peaks of 0.18 at 6.0 eV, 3.3 at 7.2 eV and 4.1 at 9.3 eV.", "The remaining notes are on the crystal's structure and ground state.", "The magnetic order is undecided, since the lowest states are too close to rank with confidence.", "The gap depends on the order: in r²SCAN+U+rVV10 and on the same k-points, another state, with opposed spins and no net moment, has a gap that is 0.07 eV wider."]}, "run_times": {"this_property": ["HSE06 single point with band energies, 2 runs (9 atoms, 3×3×3 k-mesh, spin-polarised): 15 s (bands at 1 k-point) and 53 s (bands at 7 k-points) on 16 vCPUs.", "r²SCAN+U+rVV10 single point with independent-particle optics (9 atoms, 192 k-points, 103 bands, k·p interpolation between the k-points, spin-polarised): 58 s on 16 vCPUs (Intel Xeon).", "r²SCAN+U+rVV10 single point with independent-particle optics (9 atoms, 192 k-points, 1 k-point for the optics, 39 empty bands, spin-polarised): 49 s on 16 vCPUs (AMD EPYC).", "Together these used 47 vCPU-minutes."]}}